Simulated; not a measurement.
{"formula": "Bi2Te2S", "space_group": "R-3m", "property": "point defect", "of": {"defect": "Te on S's site"}, "method": {"name": "DD-RSH-CAM supercell at one k-point, with the atoms held where r²SCAN+rVV10 left them after a search in PBEsol, and corrected for its size", "program": "VASP 6.6.1, with our DFT code for the band gap and the permittivities, and pydefect 0.10.1 for the correction", "known_error": "This sort of defect wasn't checked systematically, but donors' levels deeper than 0.1 eV were 0.4 eV from measured ones on average, and anion vacancies' 0.2 eV."}, "notes": ["Charges from +2 to −2 were calculated, in a supercell of 50 atoms whose images lie 11.3 Å apart. There, at one mean-value k-point, away from Γ, VASP relaxed 15 defect structures with PBEsol, and then, with r²SCAN+rVV10, the best at each charge that the defect held. A relaxation stops, often at its first step in the second functional, once it is predicted to gain under 4 meV more in the first or 8 meV in the second, and that gain is counted. One that runs out of steps may have up to 50 meV left. The size correction (after Kumagai and Oba) uses a static permittivity of 16 to 84 by axis.", "An electron that might trap itself beside it wasn't sought. Only the nearest neighbours are listed, so longer bonds may be left out.", "The remaining notes are on the crystal's structure and ground state.", "The ground state's two gaps alone don't show whether spin–orbit coupling has inverted the bands.", "Without spin–orbit coupling, the gap in r²SCAN+rVV10 of a compound of Pb, Bi or Po can be far wider than the real one, as it is in PbTe and Bi₂Te₃.", "With spin–orbit coupling a gap in r²SCAN+rVV10 is usually too narrow, unless the bands are inverted, so it needn't be nearer the real one than the gap without."], "caution": "The crystal's structure or ground state is in some doubt; see the notes after the results.", "values": {"host_band_gap_eV": 0.65, "stable_charges": [0], "transition_levels": []}, "structure": {"cell": {"a": 4.256, "c": 30.538}, "sites": [["Bi", "6c", 0, 0, 0.3901], ["Te", "6c", 0, 0, 0.2185], ["S", "3a", 0, 0, 0]], "relaxed_in": "r²SCAN+rVV10", "starting_structure": "a measured one from the Crystallography Open Database"}, "ground_state": {"method": "r²SCAN+rVV10", "program": "our DFT code", "energy_above_hull_meV_per_atom": 0, "magnetic_order": "none"}, "notes_on_the_results": {"notes": ["VASP then ran DD-RSH-CAM on one of the defect's structures and on the perfect cell, with the atoms held. Those are the states that were stable in r²SCAN or might become so, and the hybrid hasn't tested any other charge. The valence-band top is the perfect cell's highest level, moved by r²SCAN's step from its k-point to the true top, and the gap of 0.7 eV is DD-RSH-CAM's by our DFT code. These values leave out spin–orbit coupling, which narrows the ground state's gap by 0.41 eV. DD-RSH-CAM's share of exact exchange falls from 100% at short range to 6% at long range, which is the inverse of the crystal's electronic permittivity, and is half way between at 0.4 Å.", "The defect is neutral at every Fermi level, with no level found in the gap. No positive state was found to be stable in the gap. No negative state was found to be stable in the gap.", "Counting from the valence-band top, the study from r²SCAN+rVV10's energies, in HSE06's gap of 0.8 eV, has no level in the gap.", "At a charge of 0, it has 6 Bi at 3.16 Å, where S had 6 Bi at 3.01 Å.", "The remaining notes are on the crystal's structure and ground state.", "Learned potentials relaxed some other structures of this formula and put them higher, and DFT didn't calculate them, so one may still be lower."]}, "run_times": {"this_property": ["Our DFT code, r²SCAN DFPT permittivity and Born charges with their ground state (5 atoms, 338 k-points, further k-points of its own for the field's response): 23 s on 16 vCPUs (AMD EPYC).", "Our DFT code, RPA@r²SCAN dielectric matrix at one q-point with its ground state (5 atoms, 4 k-points, 666 empty bands, 150 eV screening cutoff): 8 s on 16 vCPUs (AMD EPYC).", "Our DFT code, DD-RSH-CAM single point (5 atoms, 100 k-points): 17 s on 16 vCPUs (AMD EPYC).", "Our DFT code, DD-RSH-CAM's screened stand-in single point with band energies (5 atoms, 100 k-points, bands at 3 k-points): 55 s on 16 vCPUs (AMD EPYC).", "Our DFT code, r²SCAN single point, 2 runs (5 atoms): 3 s (64 k-points) and 5 s (338 k-points) on 4 vCPUs (AMD EPYC).", "Our DFT code, r²SCAN single point with band energies, 3 runs (5 atoms): from 3 s (169 k-points, bands at 3 k-points) to 6 s (169 k-points, bands at 88 k-points) on 4 vCPUs, summing to 14 s.", "Our DFT code, HSE06 single point with band energies (5 atoms, 100 k-points, bands at 3 k-points): 28 s on 16 vCPUs (AMD EPYC).", "Our DFT code, r²SCAN DFPT Γ-point phonons, permittivity and Born charges with their ground state (5 atoms, 338 k-points, further k-points of its own for the field's response): 2.3 min on 4 vCPUs (Intel Xeon 6975P-C).", "pydefect, finite-size charge corrections, 15 runs: 2 to 3 s each on 4 vCPUs (Intel Xeon), summing to 31 s.", "Its runs, timed or not, include those on the perfect crystal, and the semilocal search for the defect's structures."]}}